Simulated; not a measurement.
{"material": "Fd-3m NdMg₂(100) on P4/mmm CoPt(001)", "family": "joints between two conductors", "design": {"substrate": "CoPt", "film": "NdMg2", "fit": 1}, "method": "One abrupt interface between two stoichiometric slabs in vacuum, at 0 K, with the film strained to the substrate. Indices are on the axes of each space group's standard setting. Each crystal was relaxed beforehand in r²SCAN+rVV10 in VASP. The learned potential PET-MAD ranked its faces and endings, and with D3 chose the arrangement, and but for magnetic metals and some other magnets set the film's thinning and inner displacements and each slab's far face, which DFT holds as they are. r²SCAN+rVV10 in our DFT code (PAW, 480 eV, dipole correction) relaxed up to 6 Å on each side of the interface, and the same atoms of each slab alone, for up to three pairs of endings. The values are those of the pair with the highest work of separation less the cost of its two cuts, which is the potential's less what the bare slabs gain in DFT.", "check_against_measurements": {"summary": "The works were compared with published values for 30 pairs. The 6 pairs of solid elements, whose values rest on estimated surface energies, were 0.27 J/m² off (root mean square), but the 24 of a metal on a carbide, nitride or boride, mostly measured as liquid drops and then raised by 28% (the median by which the solid metals' calculated surface energies exceed their liquids' measured surface tensions), were 1.3 J/m² too high on average, and their differences hardly beat predicting none (1.15 against 1.26 J/m²). The work functions of 41 faces, nearly all of elements, were 0.31 eV off, and 0.11 eV too low on average. Works between other compounds, and the distance, are unchecked. About a fifth of the library was added after this comparison: most of its magnets, ordered alloys and semimetals, every crystal of over 24 atoms, and those with Pr, Nd or a noble gas.", "properties": {"work of separation": {"bar": "missed, with an error in a change of 1.18 J/m², against a bar of 0.45 and 1.44 for predicting no change", "least_change_taken_as_resolved": "1.45 J/m²"}, "contact potential": {"bar": "missed, with an error in a change of 0.41 eV, against a bar of 0.30 and 0.82 for predicting no change", "least_change_taken_as_resolved": "0.45 eV"}}}, "warnings": ["The 4f electrons of Nd are held in the core, as for a trivalent atom, by pslibrary's PAW files with an added f projector that was set by agreement with VASP.", "Nothing tests how far the two crystals would react in time, or whether this interface could be grown. Other faces, endings or oxygen contents can give very different values."], "caution": "Some of these results are doubtful; see the notes after them.", "substrate": {"formula": "CoPt", "space_group": "P4/mmm", "lattice_lengths_A": [2.672, 2.672, 3.711], "face": "(001)", "cells_in_the_ending": 1, "outer_planes_before_relaxing": "Pt, Co at 1.9 Å", "on_the_relaxed_bare_face": "each element's outermost atom lies at a depth of 0.0 Å for Pt and 1.8 Å for Co", "bare_work_function_eV": 5.23}, "film": {"formula": "NdMg2", "space_group": "Fd-3m", "lattice_lengths_A": [8.653, 8.653, 8.653], "face": "(100)", "cells_in_the_ending": 1, "outer_planes_before_relaxing": "Mg, Nd at 1.1 Å, Mg₂ at 2.2 Å (the cut goes through a plane of Mg₂, and leaves it partly filled, with Mg)", "on_the_relaxed_bare_face": "each element's outermost atom lies at a depth of 0.0 Å for Mg and 1.2 Å for Nd", "note": "The lattice lengths are the unstrained crystal's, and the bare levels the strained film's.", "bare_work_function_eV": 2.99}, "fit": "1 cell of NdMg₂(100) on 5 of CoPt(001), with [01-1] along [120], in 35.7 Å² and 58 atoms; the film is strained by −2.4% and −2.4% in the plane and +1.6% along its normal", "values": {"work_of_separation_J_per_m2": 3.67, "shortest_distance_across_A": 2.61, "contact_potential_eV": -2.24}, "standard_errors": {"work_of_separation_J_per_m2": 0.06, "contact_potential_eV": 0.32, "shortest_distance_across_A": 0.02}, "definitions": {"work_of_separation_J_per_m2": "The energy to part the interface into two relaxed slabs, with the film still strained.", "shortest_distance_across_A": "The shortest distance between an atom of the substrate and one of the film.", "contact_potential_eV": "The film's work function less the substrate's, on the bare faces that join.", "standard_errors": "Rough allowances for tied endings, a field in a slab, charge in r²SCAN's bands or a semimetal's gap on the k-mesh. They aren't statistical, and leave out the method's own error."}, "search": ["the learned potential PET-MAD, with D3's dispersion, relaxed 48 placings of 6 pairs of endings, and has a work of separation of 4.07 J/m² for this one", "CoPt ends, before relaxing and in one cell of its face, in Pt, Co at 1.9 Å", "NdMg₂ ends, before relaxing and in one cell of its face, in Mg, Nd at 1.1 Å, Mg₂ at 2.2 Å (the cut goes through a plane of Mg₂, and leaves it partly filled, with Mg)", "the potential has no spin, and was given Ni in place of Co and La in place of Nd", "in the search, ferromagnetic CoPt kept its bulk's structure throughout"], "other_endings": ["in the same DFT with NdMg₂ ending in Nd, Mg₂ at 1.1 Å, Nd at 2.2 Å, which ranks 0.01 J/m² behind: contact potential −2.17 eV and work of separation 3.58 J/m², with a bare work function of 3.06 eV for NdMg₂ and Mg–Pt nearest across (its joined cell's furthest atom, of Nd, moved 0.73 Å)", "in the same DFT with NdMg₂ ending in Mg₂, Nd at 1.1 Å, Mg₂ at 2.2 Å, which ranks 0.04 J/m² behind: contact potential −1.61 eV and work of separation 3.55 J/m², with a bare work function of 3.62 eV for NdMg₂ and Mg–Pt nearest across (its joined cell's furthest atom, of Nd, moved 0.66 Å)", "another pair of endings ties with the first, in this ranking or in the potential's alone, so its values could have come first"], "bonding": "shortest distance across 2.61 Å (Mg–Pt, the film's atom first); contacts within 1.17 times their covalent radii and 0.7 Å of both atoms' shortest: Mg–Pt 28.0 per nm² at 2.61–2.81 Å, Nd–Pt 8.4 per nm² at 2.81–2.99 Å", "structure": {"cell_A": [[2.672, 5.344, 0.0], [-5.344, 2.672, 0.0], [0.0, 0.0, 40.32]], "symbols": "Co Pt Co Pt Co Pt Co Pt Co Pt Co Pt Co Pt Co Pt Co Pt Co Pt Co Pt Co Pt Co Pt Co Pt Co Pt Co Pt Co Pt Co Pt Co Pt Co Pt Mg Nd Mg Mg Nd Mg Mg Nd Mg Mg Nd Mg Mg Nd Mg Mg Nd Mg", "substrate_atoms": 40, "positions_from_the_learned_potential_A": [[-2.67, 2.67, 6.79], [-1.34, 4.01, 8.64], [-2.67, 2.67, 10.5], [-1.34, 4.01, 12.35], [-2.67, 2.67, 14.21], [-1.34, 4.01, 16.07], [-2.67, 2.67, 17.92], [-1.34, 4.01, 19.78], [-2.67, 5.34, 6.79], [-1.34, 6.68, 8.64], [-2.67, 5.34, 10.5], [-1.34, 6.68, 12.35], [-2.67, 5.34, 14.21], [-1.34, 6.68, 16.07], [-2.67, 5.34, 17.92], [-1.34, 6.68, 19.78], [0.0, 0.0, 6.79], [-4.01, 4.01, 8.64], [0.0, 0.0, 10.5], [-4.01, 4.01, 12.35], [0.0, 0.0, 14.21], [-4.01, 4.01, 16.07], [0.0, 0.0, 17.92], [-4.01, 4.01, 19.78], [-0.0, 2.67, 6.79], [1.34, 4.01, 8.64], [-0.0, 2.67, 10.5], [1.34, 4.01, 12.35], [-0.0, 2.67, 14.21], [1.34, 4.01, 16.07], [-0.0, 2.67, 17.92], [1.34, 4.01, 19.78], [-0.0, 5.34, 6.79], [-1.34, 1.34, 8.64], [-0.0, 5.34, 10.5], [-1.34, 1.34, 12.35], [-0.0, 5.34, 14.21], [-1.34, 1.34, 16.07], [-0.0, 5.34, 17.92], [-1.34, 1.34, 19.78], [-0.58, 4.58, 33.53], [-0.79, 1.34, 32.5], [-1.5, 6.7, 31.54], [-2.83, 4.04, 31.55], [0.48, 4.06, 30.46], [-4.83, 3.37, 29.31], [-2.16, 2.04, 29.32], [-2.16, 5.38, 28.16], [-0.16, 2.71, 27.11], [1.18, 5.38, 27.11], [-3.51, 2.72, 25.65], [-0.97, 4.73, 25.0], [-3.56, 6.15, 24.37], [-1.08, 1.55, 24.28], [-2.64, 7.78, 21.68], [0.06, 2.71, 21.6], [-0.21, 5.81, 22.09], [-2.78, 3.83, 22.17]], "relaxed_positions_A": [[-2.67, 2.67, 6.79], [-1.34, 4.01, 8.64], [-2.67, 2.67, 10.5], [-1.34, 4.01, 12.35], [-2.67, 2.67, 14.21], [-1.33, 4.02, 16.04], [-2.62, 2.7, 17.91], [-1.36, 4.04, 19.83], [-2.67, 5.34, 6.79], [-1.34, 6.68, 8.64], [-2.67, 5.34, 10.5], [-1.34, 6.68, 12.35], [-2.67, 5.34, 14.21], [-1.34, 6.69, 16.08], [-2.68, 5.29, 17.92], [-1.35, 6.7, 19.61], [0.0, 0.0, 6.79], [-4.01, 4.01, 8.64], [0.0, 0.0, 10.5], [-4.01, 4.01, 12.35], [0.0, 0.0, 14.21], [-4.01, 4.01, 16.05], [-0.04, 0.08, 17.91], [-4.0, 4.0, 19.76], [0.0, 2.67, 6.79], [1.34, 4.01, 8.64], [0.0, 2.67, 10.5], [1.34, 4.01, 12.35], [0.0, 2.67, 14.21], [1.34, 4.01, 16.06], [-0.03, 2.68, 17.92], [1.33, 4.02, 19.69], [0.0, 5.34, 6.79], [-1.34, 1.34, 8.64], [0.0, 5.34, 10.5], [-1.34, 1.34, 12.35], [0.0, 5.34, 14.21], [-1.34, 1.34, 16.04], [0.01, 5.32, 17.92], [-1.35, 1.36, 19.8], [-0.56, 4.55, 33.55], [-0.77, 1.32, 32.52], [-1.48, 6.68, 31.56], [-2.81, 4.01, 31.56], [0.5, 4.03, 30.48], [-4.81, 3.34, 29.33], [-2.14, 2.01, 29.33], [-2.15, 5.35, 28.18], [-0.14, 2.68, 27.12], [1.2, 5.35, 27.12], [-3.58, 2.76, 25.7], [-0.93, 4.73, 25.03], [-3.54, 6.12, 24.44], [-0.95, 1.47, 24.31], [-2.66, 7.76, 21.64], [0.13, 2.7, 21.62], [-0.29, 5.75, 22.04], [-2.77, 3.73, 22.24]], "largest_force_eV_per_A": 0.055}, "notes_on_the_results": {"warnings": ["The joined cell has rearranged, moving an atom of Mg in NdMg₂ by 3.0 Å, and another search could end elsewhere.", "Alone, the slab of NdMg₂ has rearranged, moving an atom of Mg by 3.4 Å. Its bare levels are that slab's, and the work is measured against it.", "In the joined cell, through much of the slab of NdMg₂, some distances between neighbours have changed by about 0.4 Å beyond any strain, so it may no longer have the structure that is named."]}, "run_times": ["structure search with the learned potential PET-MAD and D3 (58 atoms): 164 s on 16 vCPUs (AMD EPYC).", "r²SCAN+rVV10 relaxation of a slab in our DFT code, 2 runs (58 atoms): 2,703 to 3,616 s each on 16 vCPUs (AMD EPYC).", "r²SCAN+rVV10 single point of a slab in our DFT code, 2 runs (58 atoms): 3,025 to 6,184 s each on 16 vCPUs (AMD EPYC, Intel Xeon).", "r²SCAN+rVV10 relaxation of a slab in our DFT code, 5 runs (18 to 58 atoms): 20 to 444 s each on 16 vCPUs (AMD EPYC, Intel Xeon).", "r²SCAN+rVV10 single point of a slab in our DFT code, 5 runs (18 to 58 atoms): 13 to 886 s each on 16 vCPUs (AMD EPYC).", "r²SCAN+rVV10 relaxation of a slab in our DFT code (58 atoms): 3,506 s on 16 vCPUs (AMD EPYC)."]}